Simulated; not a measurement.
{"formula": "LiNbO3", "space_group": "R3c", "property": "a dopant's or impurity's charge states, levels and formation energy", "of": {"defect": "Cr on Nb's site"}, "series": ["Guests on Nb's site in LiNbO3 (R3c)", "Cr on Nb's site in different crystals"], "results": {"r²SCAN": {"method": {"name": "r²SCAN supercell at one k-point, searched from several starting structures in PBEsol, corrected for its size, and set against HSE06's band edges, with the energies of the states that are stable or nearly so from a larger supercell of 190 atoms", "program": "VASP 6.6.1 for the supercells and the alignment of the band edges, and our DFT code for the host's permittivities, gap in HSE06 and competing phases, with our own scripts for the search, the relaxations and the size correction", "known_error": "As it's run here, against 45 measured levels of 3d metals on a site (19 in Si or Ge), this method was 0.21 eV off on average, or 17% of the gap (101% at worst), and mostly too high, where guessing mid-gap is 24% off. Any that it didn't find in the gap (8) count as at its edge. That missed our pass mark, since it often mistook the change from one guest to another. As it's run here, 30 levels of 3d metals were 0.19 eV from measured ones on average, or 22% of their mean depth, and mostly too high. Any that it didn't find in the gap (1) count as at its edge. The tests of the method as it's run here weren't blind: the calculation, and our rules for which values count, were refined after results on those cases had been seen, though nothing was fitted to them. With earlier builds and no larger supercell, a blind test passed our mark on 28 levels of Ti to Cu, nearly all in tetrahedral semiconductors, whose depths were 0.18 eV from measured ones on average (21% of the mean depth), though both in gaps of over 3.5 eV were 0.8 eV too high. Formation energies were checked only for 8 interstitial 3d metals in Si, and were 0.43 eV (16%) from measured ones on average, and mostly too low.", "formation_energies": "They are VASP's, all raised by 0.69 eV, which is our DFT code's difference from it on single points at a charge of −1, each with its own elements. That is because VASP's PAW files here are lighter. The codes' difference can change with the guest's valence and bonds, so at another charge most of that shift may not apply."}, "values": {"host_band_gap_in_HSE06_eV": 5.03, "stable_charges": [1, 0, -1, -2], "further_charges_may_be_stable": true, "transition_levels": [{"charges": "+1/0", "above_valence_band_eV": 2.37, "below_conduction_band_eV": 2.66}, {"charges": "0/-1", "above_valence_band_eV": 2.5, "below_conduction_band_eV": 2.53}, {"charges": "-1/-2", "above_valence_band_eV": 2.68, "below_conduction_band_eV": 2.35}], "formation_energy_with_fermi_level_at_valence_band_top_eV": {"+1": -0.93, "0": 1.44, "-1": 3.94, "-2": 6.62}, "formation_energy_with_fermi_level_in_mid_gap_eV": 1.42, "growth_for_these_energies": {"favours_the_defect": "most", "chemical_potentials_from_elements_at_0_K_eV": {"Cr": -4.53, "Nb": -7.66}, "in_equilibrium_with": ["O₂ gas at 1000 K and 1 bar", "solid LiCrO₂ from the Materials Project"]}, "unpaired_electrons": {"+1": 0, "0": 1, "-1": 2, "-2": 3}, "capture_of_a_carrier": {"charge_before": 0, "captures": "electron", "zero_phonon_line_eV": 2.53, "relaxation_energy_eV": 1.03, "mean_phonon_energy_meV": 80, "huang_rhys_factor": 12.9, "classical_barrier_to_nonradiative_capture_eV": 0.54, "emission_peak_if_radiative_eV": 1.5, "emission_width_at_300_K_eV": 0.71}}, "bader_charges": {"method": "Bader's partition of r²SCAN's density in our DFT code, on VASP's structures and spins, in units of e. They are usually much smaller than formal charges.", "by_the_cell's_charge": {"+1": {"guest": 2.28, "atom_that_it_replaces": 2.87, "nearest_neighbours": [{"element": "O", "count": 3, "mean_charge": -0.92, "in_the_perfect_crystal": -1.26}]}, "0": {"guest": 2.2, "atom_that_it_replaces": 2.87, "nearest_neighbours": [{"element": "O", "count": 3, "mean_charge": -1.08, "in_the_perfect_crystal": -1.26}]}, "−1": {"guest": 2.1, "atom_that_it_replaces": 2.87, "nearest_neighbours": [{"element": "O", "count": 6, "mean_charge": -1.21, "in_the_perfect_crystal": -1.26}]}, "−2": {"guest": 1.91, "atom_that_it_replaces": 2.87, "nearest_neighbours": [{"element": "O", "count": 6, "mean_charge": -1.26, "in_the_perfect_crystal": -1.26}]}}}, "second_code": {"method": "Our DFT code repeated the stable states in r²SCAN as single points on VASP's structures and spins, with its own PAW files and its own energies of the elements. It then searched each for a lower electronic state, with the spin free and the atoms held. The structures, the band edges, any change in a larger supercell and any hydrogen-like estimate are taken from the first calculation, so those aren't checked.", "levels_above_valence_band": {"(+1/0)": {"VASP_eV": 2.37, "dft_eV": 2.35, "difference_as_percent_of_the_gap": -0.4}, "(0/−1)": {"VASP_eV": 2.5, "dft_eV": 2.49, "difference_as_percent_of_the_gap": -0.2}, "(−1/−2)": {"VASP_eV": 2.68, "dft_eV": 2.61, "difference_as_percent_of_the_gap": -1.4}}, "formation_energy_from_the_elements_in_mid_gap": {"dft_eV": 4.55, "difference_as_percent": 17.9}, "search_by_charge": {"+1": "It found no state more than 0.05 eV lower.", "0": "It found no state more than 0.05 eV lower.", "−1": "It found no state more than 0.05 eV lower.", "−2": "It found no state more than 0.05 eV lower."}}, "g0w0": {"method": "Our DFT code ran G₀W₀ from r²SCAN, without spin–orbit coupling, on the host's own cell, with a k-mesh of 3×3×3, and on the defect's closed shells, with the supercell's 80 sites and one k-point. A closed shell's quasiparticle gives the level with the atoms held, and our own code corrects that for the cell's size, taking its charge as a point. VASP's energy of the relaxation that follows is added where an electron leaves, and subtracted where one arrives. A level that takes several electrons at once is the mean of its steps. These levels weren't converged in the cell's size or checked against measurements, and a d or f level can depend strongly on the functional from which G₀W₀ starts.", "host's_gap_eV": 5.3, "levels": {"(+1/0)": {"r²SCAN's_level_as_percent_of_HSE06's_gap": 47, "G₀W₀'s_level_above_its_valence_band_eV": 2.29, "as_percent_of_its_gap": 43, "steps": [{"from_charge": 1, "to_charge": 0, "G₀W₀'s_level_with_the_atoms_held_eV": 3.22, "r²SCAN's_relaxation_energy_eV": 0.92, "change_in_a_larger_supercell_eV": -0.01}]}}}}, "HSE06": {"method": {"name": "HSE06 supercell at one k-point, with the atoms relaxed from where r²SCAN left them after a search in PBEsol, and corrected for its size, with r²SCAN's changes of energy in a larger supercell of 190 atoms", "program": "Our DFT code, after the semilocal runs in VASP 6.6.1, with our own scripts for the search, the relaxations and the size correction", "known_error": "As it's run here, against 45 measured levels of 3d metals on a site (19 in Si or Ge), this method was 0.18 eV off on average, or 16% of the gap (101% at worst), where guessing mid-gap is 24% off. Any that it didn't find in the gap (7) count as at its edge. That missed our pass mark, since it often mistook the change from one guest to another. As it's run here, 30 levels of 3d metals were 0.18 eV from measured ones on average, or 21% of their mean depth. Any that it didn't find in the gap (5) count as at its edge. The tests of the method as it's run here weren't blind: the calculation, and our rules for which values count, were refined after results on those cases had been seen, though nothing was fitted to them."}, "values": {"host_band_gap_eV": 5.13, "stable_charges": [1, 0, -1, -2], "further_charges_may_be_stable": true, "transition_levels": [{"charges": "+1/0", "above_valence_band_eV": 1.87, "below_conduction_band_eV": 3.26}, {"charges": "0/-1", "above_valence_band_eV": 2.07, "below_conduction_band_eV": 3.06}, {"charges": "-1/-2", "above_valence_band_eV": 2.28, "below_conduction_band_eV": 2.85}], "capture_of_a_carrier": {"charge_before": -1, "captures": "electron", "zero_phonon_line_eV": 2.85, "relaxation_energy_eV": 1.42, "mean_phonon_energy_meV": 84, "huang_rhys_factor": 17.0, "classical_barrier_to_nonradiative_capture_eV": 0.36, "emission_peak_if_radiative_eV": 1.43, "emission_width_at_300_K_eV": 0.85}}}, "DD-RSH-CAM": {"method": {"name": "DD-RSH-CAM supercell at one k-point, with the atoms relaxed from where r²SCAN left them after a search in PBEsol, and corrected for its size, with r²SCAN's changes of energy in a larger supercell of 190 atoms", "program": "Our DFT code, after the semilocal runs in VASP 6.6.1, with our own scripts for the search, the relaxations and the size correction", "known_error": "As it's run here, against 42 measured levels of 3d metals on a site (19 in Si or Ge), this method was 0.23 eV off on average, or 19% of the gap (89% at worst), where guessing mid-gap is 24% off. Any that it didn't find in the gap (7) count as at its edge. That missed our pass mark, since it often mistook the change from one guest to another. It gave no value for 3 more. As it's run here, 27 levels of 3d metals were 0.44 eV from measured ones on average, or 51% of their mean depth. We count that as a miss. Any that it didn't find in the gap (7) count as at its edge. It gave no value for 3 more, which may be the harder ones. The tests of the method as it's run here weren't blind: the calculation, and our rules for which values count, were refined after results on those cases had been seen, though nothing was fitted to them."}, "values": {"host_band_gap_eV": 6.19, "stable_charges": [1, 0, -1, -2, -3], "transition_levels": [{"charges": "+1/0", "above_valence_band_eV": 1.68, "below_conduction_band_eV": 4.51}, {"charges": "0/-1", "above_valence_band_eV": 1.87, "below_conduction_band_eV": 4.32}, {"charges": "-1/-2", "above_valence_band_eV": 2.18, "below_conduction_band_eV": 4.01}, {"charges": "-2/-3", "above_valence_band_eV": 5.72, "below_conduction_band_eV": 0.47}], "capture_of_a_carrier": {"charge_before": -1, "captures": "electron", "zero_phonon_line_eV": 4.01, "relaxation_energy_eV": 1.66, "mean_phonon_energy_meV": 90, "huang_rhys_factor": 18.4, "classical_barrier_to_nonradiative_capture_eV": 0.84, "emission_peak_if_radiative_eV": 2.36, "emission_width_at_300_K_eV": 0.94}}}}, "formation_energy_from_the_elements_in_mid_gap": {"about": "The guest comes from its element at 0 K, and any atom that it replaces returns to its own, so no compound limits their chemical potentials. The Fermi level is in the middle of HSE06's gap, and each method has its own lowest charge there. The elements have r²SCAN's structures and magnetic orders in each method, but for weak moments and moves worth under 0.05 eV, and any change that r²SCAN found in a larger supercell is added in each. Unless it's noted otherwise, the r²SCAN and rev-vdW-DF2 values are VASP's, shifted by our DFT code's difference from it on single points in r²SCAN. The HSE06 value comes from the same code and supercells as its levels, with no dispersion forces. The rev-vdW-DF2 value comes from single points in VASP on r²SCAN's structures and spins, at each charge within 0.5 eV of the lowest in r²SCAN. HSE06's and rev-vdW-DF2's formation energies haven't been checked against measurements. The charge in mid-gap is −1 in r²SCAN, −2 in HSE06, +1 in rev-vdW-DF2. HSE06's value rests on elemental Cr and Nb, and a hybrid is poorly suited to a magnetic metal. The shift of VASP's values is 0.69 eV upwards.", "r²SCAN": {"program": "VASP, shifted towards our DFT code", "charge": -1, "energy_eV": 4.55}, "HSE06": {"program": "our DFT code", "charge": -2, "energy_eV": 4.52, "by_charge_with_fermi_level_at_valence_band_top_eV": {"+1": 3.42, "0": 5.3, "−1": 7.37, "−2": 9.65}}, "rev-vdW-DF2": {"program": "VASP, shifted towards our DFT code", "charge": 1, "energy_eV": 4.05}, "agreement": {"on_the_sign": "they agree", "spread_eV": 0.5, "spread_as_percent_of_the_mean_size": 11}}, "explaining_quantities": {"about": "These are for the first supercell, and the charges that came out stable, except those whose energy is only an estimate. Each functional relaxes from the last one's structure, and stops once it's predicted to gain under 8 meV more (16 in r²SCAN, after its first step), so distances may be a few hundredths of an Å off its own minimum, or still the last one's. One k-point can split bonds that should be equal, by as much as 6% for a soft centre in a narrow gap, and so a splitting of that size doesn't show a real distortion. A guest's move off its site may be false too. Orbitals are Kohn–Sham ones at the supercell's one k-point, which misses the band edges, and count from that functional's own valence-band top with no correction for the cell's charge, so they aren't transition levels. The nearest atoms needn't all be bonded.", "host_band_edges_on_r²SCAN's_structure_with_the_mean_potentials_aligned": {"r²SCAN": {"valence_band_top_eV": 0.0, "conduction_band_bottom_eV": 3.94}, "HSE06": {"valence_band_top_eV": -0.71, "conduction_band_bottom_eV": 4.32}}, "host_static_permittivity_in_r²SCAN_principal_values": [24.3, 39.6, 39.6], "r²SCAN": {"moments_and_shares": "within VASP's atomic spheres", "nearest_atoms_of_the_replaced_atom_Å": {"O": [1.9, 1.9, 1.9, 2.13, 2.13, 2.14]}, "by_charge": {"+1": {"nearest_atoms_Å": {"O": [1.66, 1.66, 1.66, 2.08, 2.08, 2.09]}, "guest_off_its_site_Å": 0.07, "largest_move_of_a_host_atom_Å": 0.22, "the_cell's_moment_μB": 0, "highest_filled_orbital": {"eV": -0.02, "percent_on_the_guest": 0}, "lowest_empty_orbital": {"eV": 2.06, "percent_on_the_guest": 67}}, "0": {"nearest_atoms_Å": {"O": [1.66, 1.77, 1.77, 2.06, 2.08, 2.08]}, "guest_off_its_site_Å": 0.05, "largest_move_of_a_host_atom_Å": 0.2, "the_cell's_moment_μB": 1, "moment_on_the_guest_μB": 0.99, "highest_filled_orbital": {"eV": 1.34, "percent_on_the_guest": 59}, "lowest_empty_orbital": {"eV": 2.09, "percent_on_the_guest": 68}}, "-1": {"no_atom_moved_in_this_functional": true, "nearest_atoms_Å": {"O": [1.8, 1.8, 1.92, 2.03, 2.03, 2.04]}, "guest_off_its_site_Å": 0.05, "largest_move_of_a_host_atom_Å": 0.13, "the_cell's_moment_μB": 2, "moment_on_the_guest_μB": 1.83, "highest_filled_orbital": {"eV": 1.39, "percent_on_the_guest": 63}, "lowest_empty_orbital": {"eV": 2.3, "percent_on_the_guest": 70}}, "-2": {"nearest_atoms_Å": {"O": [1.95, 1.95, 1.95, 2.01, 2.01, 2.02]}, "guest_off_its_site_Å": 0.12, "largest_move_of_a_host_atom_Å": 0.14, "the_cell's_moment_μB": 3, "moment_on_the_guest_μB": 2.57, "highest_filled_orbital": {"eV": 1.68, "percent_on_the_guest": 71}, "lowest_empty_orbital": {"eV": 3.81, "percent_on_the_guest": 1}}}}, "HSE06": {"moments_and_shares": "Hirshfeld's and Voronoi's, in our DFT code", "nearest_atoms_of_the_replaced_atom_Å": {"O": [1.86, 1.87, 1.87, 2.13, 2.13, 2.14]}, "by_charge": {"+1": {"nearest_atoms_Å": {"O": [2.12, 2.13, 2.13]}, "guest_off_its_site_Å": 0.05, "largest_move_of_a_host_atom_Å": 0.23, "the_cell's_moment_μB": 0, "highest_filled_orbital": {"eV": -0.01, "percent_on_the_guest": 0}, "lowest_empty_orbital": {"eV": 3.31, "percent_on_the_guest": 60}}, "0": {"nearest_atoms_Å": {"O": [1.74, 1.74, 2.12, 2.13, 2.14]}, "guest_off_its_site_Å": 0.06, "largest_move_of_a_host_atom_Å": 0.22, "the_cell's_moment_μB": 1, "moment_on_the_guest_μB": 0.99, "highest_filled_orbital": {"eV": 0.75, "percent_on_the_guest": 37}, "lowest_empty_orbital": {"eV": 3.52, "percent_on_the_guest": 62}}, "-1": {"nearest_atoms_Å": {"O": [1.78, 1.78, 1.92, 2.06, 2.07, 2.08]}, "guest_off_its_site_Å": 0.05, "largest_move_of_a_host_atom_Å": 0.11, "the_cell's_moment_μB": 2, "moment_on_the_guest_μB": 1.89, "highest_filled_orbital": {"eV": 0.75, "percent_on_the_guest": 38}, "lowest_empty_orbital": {"eV": 3.65, "percent_on_the_guest": 65}}, "-2": {"nearest_atoms_Å": {"O": [1.96, 1.97, 1.97, 2.04, 2.04, 2.04]}, "guest_off_its_site_Å": 0.12, "largest_move_of_a_host_atom_Å": 0.13, "the_cell's_moment_μB": 3, "moment_on_the_guest_μB": 2.73, "highest_filled_orbital": {"eV": 1.02, "percent_on_the_guest": 52}, "lowest_empty_orbital": {"eV": 5.13, "percent_on_the_guest": 2}}}}, "DD-RSH-CAM": {"moments_and_shares": "Hirshfeld's and Voronoi's, in our DFT code", "nearest_atoms_of_the_replaced_atom_Å": {"O": [1.85, 1.86, 1.86, 2.13, 2.13, 2.13]}, "by_charge": {"+1": {"nearest_atoms_Å": {"O": [2.12, 2.13, 2.13]}, "guest_off_its_site_Å": 0.04, "largest_move_of_a_host_atom_Å": 0.26, "the_cell's_moment_μB": 0, "highest_filled_orbital": {"eV": 0.01, "percent_on_the_guest": 0}, "lowest_empty_orbital": {"eV": 4.51, "percent_on_the_guest": 60}}, "0": {"nearest_atoms_Å": {"O": [1.72, 1.73, 2.12, 2.13, 2.15]}, "guest_off_its_site_Å": 0.05, "largest_move_of_a_host_atom_Å": 0.25, "the_cell's_moment_μB": 1, "moment_on_the_guest_μB": 1.14, "highest_filled_orbital": {"eV": 0.13, "percent_on_the_guest": 13}, "lowest_empty_orbital": {"eV": 4.64, "percent_on_the_guest": 61}}, "-1": {"nearest_atoms_Å": {"O": [1.77, 1.77, 1.91, 2.06, 2.06, 2.08]}, "guest_off_its_site_Å": 0.05, "largest_move_of_a_host_atom_Å": 0.12, "the_cell's_moment_μB": 2, "moment_on_the_guest_μB": 1.96, "highest_filled_orbital": {"eV": 0.31, "percent_on_the_guest": 6}, "lowest_empty_orbital": {"eV": 4.93, "percent_on_the_guest": 66}}, "-2": {"nearest_atoms_Å": {"O": [1.96, 1.97, 1.97, 2.03, 2.03, 2.04]}, "guest_off_its_site_Å": 0.13, "largest_move_of_a_host_atom_Å": 0.14, "the_cell's_moment_μB": 3, "moment_on_the_guest_μB": 2.78, "highest_filled_orbital": {"eV": 0.31, "percent_on_the_guest": 17}, "lowest_empty_orbital": {"eV": 6.18, "percent_on_the_guest": 0}}, "-3": {"nearest_atoms_Å": {"O": [1.96, 1.97, 1.97, 2.02, 2.04, 2.04]}, "guest_off_its_site_Å": 0.14, "largest_move_of_a_host_atom_Å": 0.15, "the_cell's_moment_μB": 4, "moment_on_the_guest_μB": 2.78, "highest_filled_orbital": {"eV": 4.63, "percent_on_the_guest": 0}, "lowest_empty_orbital": {"eV": 5.98, "percent_on_the_guest": 0}}}}}, "structure": {"host": {"relaxed_in": "r²SCAN", "relaxed_by": "our DFT code", "cell": {"a": 5.138, "c": 13.884}, "sites": [["Li", "6a", 0, 0, 0], ["Nb", "6a", 0, 0, 0.2181], ["O", "18b", 0.0448, 0.3435, 0.2812]], "starting_structure": "a measured one from the Crystallography Open Database"}, "defect_in_r²SCAN": {"supercell_vectors_Å": [[-5.138, -8.899, 0.0], [-10.275, 0.0, 0.0], [-5.138, -2.966, -9.256]], "the_16_nearest_atoms_from_the_guest_by_charge_Å": {"+1": [["O", -0.85, -1.22, 0.72], ["O", -0.63, 1.35, 0.73], ["O", 1.48, -0.13, 0.74], ["O", 0.88, 1.22, -1.43], ["O", 0.62, -1.38, -1.43], ["O", -1.51, 0.15, -1.43], ["Li", 0.0, 0.0, -3.01], ["Li", -2.56, -1.45, -0.8], ["Li", 0.03, 2.94, -0.8], ["Li", 2.55, -1.5, -0.79], ["Li", 0.04, -2.98, 1.56], ["Li", 2.57, 1.53, 1.56], ["Li", -2.61, 1.46, 1.56], ["O", 1.91, -2.89, 0.8], ["O", 1.55, 3.1, 0.8], ["O", -3.46, -0.21, 0.8]], "0": [["O", 1.46, -0.16, 0.77], ["O", -0.99, -1.22, 0.8], ["O", -0.66, 1.42, 0.82], ["O", 0.87, 1.24, -1.4], ["O", 0.59, -1.44, -1.38], ["O", -1.52, 0.15, -1.41], ["Li", -0.02, -0.02, -2.95], ["Li", -0.02, 2.89, -0.71], ["Li", -2.52, -1.47, -0.73], ["Li", 2.51, -1.5, -0.76], ["Li", -0.02, -2.92, 1.5], ["Li", -2.57, 1.44, 1.56], ["Li", 2.54, 1.5, 1.58], ["O", 1.87, -2.9, 0.82], ["O", 1.56, 3.08, 0.84], ["O", -3.51, -0.19, 0.86]], "-1": [["O", 1.54, -0.26, 0.89], ["O", -0.65, 1.42, 0.9], ["O", -1.02, -1.31, 0.96], ["O", -1.53, 0.13, -1.32], ["O", 0.92, 1.24, -1.33], ["O", 0.57, -1.45, -1.32], ["Li", -0.01, -0.03, -2.87], ["Li", -0.02, 2.85, -0.64], ["Li", 2.48, -1.48, -0.65], ["Li", -2.5, -1.49, -0.62], ["Li", 2.51, 1.41, 1.59], ["Li", -2.55, 1.41, 1.62], ["Li", -0.03, -2.94, 1.61], ["O", 1.58, 3.05, 0.91], ["O", 1.85, -2.97, 0.91], ["O", -3.52, -0.2, 0.94]], "-2": [["O", 1.65, -0.24, 1.02], ["O", -0.62, 1.55, 1.02], ["O", -1.03, -1.3, 1.03], ["O", 0.62, -1.45, -1.25], ["O", 0.94, 1.26, -1.26], ["O", -1.57, 0.18, -1.26], ["Li", 0.0, 0.0, -2.8], ["Li", -0.01, 2.87, -0.55], ["Li", 2.5, -1.43, -0.55], ["Li", -2.48, -1.46, -0.56], ["Li", -2.51, 1.46, 1.68], ["Li", 0.0, -2.9, 1.68], ["Li", 2.52, 1.45, 1.68], ["O", 1.61, 3.09, 1.01], ["O", 1.87, -2.95, 1.01], ["O", -3.49, -0.15, 1.02]]}}}, "notes": {"on all the methods": ["Charges from +1 to −3 were calculated, in a supercell of 80 atoms whose images lie 10.3 Å apart. There, at one mean-value k-point, away from Γ, VASP relaxed 82 defect structures with PBEsol, and then, with r²SCAN, the best at each charge that the defect held. A relaxation stops, often at its first step in the second functional, once it is predicted to gain under 4 meV more in the first or 8 meV in the second (16 after its first step), and that gain is counted. One that runs out of steps may have up to 50 meV left. The size correction (after Kumagai and Oba) uses a static permittivity of 24 to 40 by axis. Of the structures in PBEsol, 20 began from random distortions, at charges of +1, 0, −1, −2 and −3. Where PBEsol left other forms near the best there, the lowest few were relaxed in r²SCAN too. Last, at +1 and 0, 32 in PBEsol began with two of the host's O atoms joined. That stage found no clearly lower state that is counted.", "Only the nearest neighbours are listed, so longer bonds may be left out.", "Every value leaves out spin–orbit coupling, which in r²SCAN narrows the host's gap by 0.04 eV (1%).", "The host was relaxed with its symmetry kept. On a coarser k-mesh that both codes took, VASP's gap with the supercell's PAW files differs from our DFT code's in HSE06 by −0.108 eV (−2.2%), and in DD-RSH-CAM by −0.125 eV (−2.1%). The conduction-band bottom is set by our DFT code's gap, so depths below it from VASP's cells would change by as much against VASP's own.", "DD-RSH-CAM's share of exact exchange comes from the electronic permittivity in r²SCAN, and wasn't made self-consistent. Fitted to the screening in the random-phase approximation on r²SCAN's bands, its inverse range is 1.40 Å⁻¹.", "The search can still miss a lower structure. In 91 settled defects of a random sample, twelve further random starting structures at each charge that they held lowered the least energy at some Fermi level by over 0.1 eV in 11, in r²SCAN's first supercell. The median of those falls was 0.4 eV (17% of the gap), and the largest 1.9 eV. Counting unstable charges too, 27 of 424 states fell by over 0.1 eV. This record's values include no such further random structures.", "To scale any error here, 0.1 eV is 2% of this crystal's gap in HSE06. The tests and other runs of ours that the methods' notes cite mostly used earlier builds of the programs."], "on r²SCAN": ["Aligned by the mean electrostatic potential, HSE06's valence-band top lies 0.71 eV below r²SCAN's, and its conduction-band bottom 0.38 eV above r²SCAN's, whose gap is 3.94 eV with the supercell's settings. Unless it is said below, a deep level stays put while those edges move, so its depth changes by that edge's shift.", "With r²SCAN, VASP also relaxed the states that are stable or nearly so in a larger supercell, of 190 atoms whose images lie 13.7 Å apart, and corrected them likewise. That changed their energies by 0.00 eV at +1, −0.01 eV at 0, +0.03 eV at −1, +0.07 eV at −2 and +0.24 eV at −3. The results include those changes, while the structures and the relaxation that follows a capture are the first cell's. Any other charge takes the change of the nearest one that was repeated. Counting from the valence-band top, the first cell alone gave (+1/0) at 2.38 eV; (0/−1) at 2.46 eV; (−1/−2) at 2.64 eV; (−2/−3) at 4.82 eV.", "At a charge of +1, it has 6 O at 1.66 to 2.09 Å, where Nb had 6 O at 1.88 to 2.14 Å. At a charge of 0, with one unpaired electron and 82% of the atoms' spin on one Cr, it has 6 O at 1.66 to 2.08 Å, where Nb had 6 O at 1.88 to 2.14 Å. At a charge of −1, with two unpaired electrons and 89% of the atoms' spin on one Cr, it has 6 O at 1.80 to 2.04 Å, where Nb had 6 O at 1.88 to 2.14 Å. At a charge of −2, with three unpaired electrons and 93% of the atoms' spin on one Cr, it has 6 O at 1.95 to 2.02 Å, where Nb had 6 O at 1.88 to 2.14 Å.", "At a charge of 0 the defect can capture an electron from the conduction-band bottom, which frees 2.53 eV. The atoms then move, by 2.1 amu^½ Å in mass-weighted distance, and give 1.03 eV to phonons, so the emission peaks at 1.50 eV. Of that relaxation, 0.37 eV is the correction for the cell's size, mostly for the ions' polarisation beyond it. The motion and its forces are only those within the cell. By the forces that set off that motion, the phonons' mean energy is 80 meV, and so the Huang–Rhys factor is 13. That makes the band 0.68 eV wide at half its height in the cold, and 0.71 eV at 300 K. The two states' parabolas cross 0.54 eV up, which is the classical barrier to capture without light. Any error in HSE06's gap passes into these energies. Stiff modes rule the phonons' mean energy, so the Huang–Rhys factor is a lower bound. This isn't the light of a transition within Cr's own d or f shells, which wasn't calculated. The electron is taken from its band's edge, though by this method it first traps itself in this crystal, by 0.37 eV, which would lower the zero-phonon line by as much. In our tests of an earlier version of this method in GaN, emission peaks were 0.15 to 0.9 eV too low, or 4 to 26% of its gap.", "Where Cr has a partly filled d or f shell, its levels are less sure, since r²SCAN misplaces such a shell.", "These further numbers aren't settled. A state at a charge of −3 isn't counted, since a carrier is too loosely held for this method to be trusted on its energy. If it is counted, then by r²SCAN's own states, at +1, 0, −1, −2 and −3, (−2/−3) lies 0.03 eV below the conduction-band bottom. A carrier in a wide orbital is counted from its band edge there, and moves with it from r²SCAN to HSE06. The energy of so spread an electron depends on the cell. At its one k-point, the perfect crystal's lowest empty level lies 0.00 eV above the conduction-band bottom.", "O₂ is taken as no richer than at 1000 K and 1 bar, and all else is at 0 K. With the Fermi level less than 0.93 eV above the valence-band top, or less than 1.72 eV below the conduction-band bottom, its energy is below zero, so it would form until it had pushed the Fermi level back.", "The charges 0 and −1 are stable by 0.09 eV at most, which is within this method's error, so they may not all be stable. In such a compound of Nb, HSE06's gap may be too wide as well as too narrow, and the levels' depths err with it. The edges' error also passes into the formation energies of charged states, and of those with a shallow or localised carrier.", "The chemical potentials rest on energies at 0 K in r²SCAN, by our DFT code, of the elements, the host and any competing phases, each relaxed within its symmetry and searched for lower magnetic states in small cells. Those phases were picked from lists of known and predicted crystals by earlier calculations and learned potentials' estimates, so one may have been missed. Unmeasured cells that seem to be only the host with a little of the guest weren't counted.", "The formation energy depends only on the difference between the two chemical potentials, and other pairs may give the same."], "on HSE06": ["Our DFT code then relaxed the perfect cell and five of the defect's structures in HSE06, on the same lattice. The perfect cell's atoms moved by up to 0.06 Å, which gained 0.96 eV, and the defect's structures were given the same moves beforehand. The valence-band top and the gap of 5.13 eV are HSE06's by our DFT code for the crystal's own cell, whose atoms were relaxed likewise, but on a k-mesh and with its symmetry kept. That widened the gap by 0.10 eV.", "At each structure's end our DFT code searched for a lower electronic state, with the net spin free. The atoms were held in that search, so it can miss a state that is lower only once they have moved. For the states that count it found none more than 0.03 eV lower.", "With r²SCAN, VASP also relaxed the states that are stable or nearly so in a larger supercell, of 190 atoms whose images lie 13.7 Å apart, and corrected them likewise. That changed their energies by 0.00 eV at +1, −0.01 eV at 0, +0.03 eV at −1, +0.07 eV at −2 and +0.24 eV at −3. HSE06 wasn't run in that cell, and its energies at those charges are given the same changes. Any other charge takes the change of the nearest one that was repeated.", "As the Fermi level rises through the gap, the defect's charge goes from +1 to 0, then −1, then −2. (+1/0) lies 1.87 eV above the valence-band top and 3.26 eV below the conduction-band bottom. (0/−1) lies 2.07 eV above the valence-band top and 3.06 eV below the conduction-band bottom. (−1/−2) lies 2.28 eV above the valence-band top and 2.85 eV below the conduction-band bottom.", "Counting from the valence-band top, the study from r²SCAN's energies, in HSE06's gap of 5.03 eV on r²SCAN's structure, has (+1/0) at 2.37 eV; (0/−1) at 2.50 eV; (−1/−2) at 2.68 eV.", "At a charge of −1, with two unpaired electrons and 93% of the atoms' spin on one Cr, it has 6 O at 1.78 to 2.08 Å, where Nb had 6 O at 1.84 to 2.14 Å. At a charge of −2, with three unpaired electrons and 91% of the atoms' spin on one Cr, it has 6 O at 1.96 to 2.04 Å, where Nb had 6 O at 1.84 to 2.14 Å.", "The defect's own relaxation in HSE06 gained 0.07 eV at +1, 0.06 eV at 0, 0.06 eV at −1 and 0.09 eV at −2.", "At a charge of −1 the defect can capture an electron from the conduction-band bottom, which frees 2.85 eV. The atoms then move, by 1.9 amu^½ Å in mass-weighted distance, and give 1.42 eV to phonons, so the emission peaks at 1.43 eV. Of that relaxation, 0.47 eV is the correction for the cell's size, mostly for the ions' polarisation beyond it. The motion and its forces are only those within the cell. By the forces that set off that motion, the phonons' mean energy is 84 meV, and so the Huang–Rhys factor is 17. That makes the band 0.81 eV wide at half its height in the cold, and 0.85 eV at 300 K. The two states' parabolas cross 0.36 eV up, which is the classical barrier to capture without light. Any error in HSE06's gap passes into these energies. Stiff modes rule the phonons' mean energy, so the Huang–Rhys factor is a lower bound. This isn't the light of a transition within Cr's own d or f shells, which wasn't calculated. This hybrid's light, as it's calculated here, wasn't checked against measurement.", "Where Cr has a partly filled d or f shell, its levels are less sure, since its starting structures and spins come from semilocal functionals, and a hybrid too can misplace such a shell.", "These further numbers aren't settled. A state at a charge of −3 isn't counted, since a carrier is held only weakly or loosely, and a distortion that wasn't calculated might trap it. If it is counted, then by HSE06's own states, at +1, 0, −1, −2 and −3, (−2/−3) lies 0.17 eV below the conduction-band bottom.", "The charges 0 and −1 are stable by 0.10 eV at most, which is within this method's error, so they may not all be stable. In such a compound of Nb, HSE06's gap may be too wide as well as too narrow, and the levels' depths err with it."], "on DD-RSH-CAM": ["Our DFT code then relaxed the perfect cell and five of the defect's structures in DD-RSH-CAM, on the same lattice. The perfect cell's atoms moved by up to 0.08 Å, which gained 1.75 eV, and the defect's structures were given the same moves beforehand. The valence-band top and the gap of 6.19 eV are DD-RSH-CAM's by our DFT code for the crystal's own cell, whose atoms were relaxed likewise, but on a k-mesh and with its symmetry kept. That widened the gap by 0.16 eV. DD-RSH-CAM's share of exact exchange falls from 100% at short range to 20% at long range, which is the inverse of the crystal's electronic permittivity, and is half way between at 0.3 Å. Where a band edge is made of d levels whose shell isn't full, DD-RSH-CAM's gap can be far too wide: by 1 to 3 eV in the monoxides from MnO to NiO (Liu et al., 2020, J. Phys.: Condens. Matter 32, 015502). In our tests it is 0.7 eV too wide in TiO₂, whose shell is empty, and in LiCoO₂, whose cobalt has no moment, it is 6.5 eV where HSE06 gives 4.2.", "At each structure's end our DFT code searched for a lower electronic state, with the net spin free. The atoms were held in that search, so it can miss a state that is lower only once they have moved. For the states that count it found none more than 0.03 eV lower.", "With r²SCAN, VASP also relaxed the states that are stable or nearly so in a larger supercell, of 190 atoms whose images lie 13.7 Å apart, and corrected them likewise. That changed their energies by 0.00 eV at +1, −0.01 eV at 0, +0.03 eV at −1, +0.07 eV at −2 and +0.24 eV at −3. DD-RSH-CAM wasn't run in that cell, and its energies at those charges are given the same changes. Any other charge takes the change of the nearest one that was repeated.", "As the Fermi level rises through the gap, the defect's charge goes from +1 to 0, then −1, then −2, then −3. (+1/0) lies 1.68 eV above the valence-band top and 4.51 eV below the conduction-band bottom. (0/−1) lies 1.87 eV above the valence-band top and 4.32 eV below the conduction-band bottom. (−1/−2) lies 2.18 eV above the valence-band top and 4.01 eV below the conduction-band bottom. (−2/−3) lies 5.72 eV above the valence-band top and 0.47 eV below the conduction-band bottom.", "Counting from the valence-band top, the study from r²SCAN's energies, in HSE06's gap of 5.0 eV, has (+1/0) at 2.37 eV; (0/−1) at 2.50 eV; (−1/−2) at 2.68 eV. That puts (+1/0) 2.66 eV, (0/−1) 2.53 eV and (−1/−2) 2.35 eV below HSE06's conduction-band bottom.", "At a charge of −1, with two unpaired electrons and 93% of the atoms' spin on one Cr, it has 6 O at 1.77 to 2.08 Å, where Nb had 6 O at 1.83 to 2.13 Å. At a charge of −2, with three unpaired electrons and 93% of the atoms' spin on one Cr, it has 6 O at 1.96 to 2.04 Å, where Nb had 6 O at 1.83 to 2.13 Å. At a charge of −3, with four unpaired electrons and 69% of the atoms' spin on one Cr, it has 6 O at 1.96 to 2.04 Å, where Nb had 6 O at 1.83 to 2.13 Å.", "The defect's own relaxation in DD-RSH-CAM gained 0.12 eV at +1, 0.09 eV at 0, 0.09 eV at −1, 0.17 eV at −2 and 0.19 eV at −3.", "At a charge of −1 the defect can capture an electron from the conduction-band bottom, which frees 4.01 eV. The atoms then move, by 2.0 amu^½ Å in mass-weighted distance, and give 1.66 eV to phonons, so the emission peaks at 2.36 eV. Of that relaxation, 0.49 eV is the correction for the cell's size, mostly for the ions' polarisation beyond it. The motion and its forces are only those within the cell. By the forces that set off that motion, the phonons' mean energy is 90 meV, and so the Huang–Rhys factor is 18. That makes the band 0.91 eV wide at half its height in the cold, and 0.94 eV at 300 K. The two states' parabolas cross 0.84 eV up, which is the classical barrier to capture without light. Any error in DD-RSH-CAM's gap passes into these energies. Stiff modes rule the phonons' mean energy, so the Huang–Rhys factor is a lower bound. This isn't the light of a transition within Cr's own d or f shells, which wasn't calculated. This hybrid's light, as it's calculated here, wasn't checked against measurement.", "Where Cr has a partly filled d or f shell, its levels are less sure, since its starting structures and spins come from semilocal functionals, and a hybrid too can misplace such a shell.", "The charge 0 is stable by only 0.10 eV, which is within this method's error, so it may not be stable at all. The study in r²SCAN doesn't count a charge of −3, since a carrier is too loosely held there. By that study one electron traps itself in the perfect crystal, and gains 0.37 eV. So the last electron may belong or pass to the host, and that charge may not be stable."]}, "run_times": ["HSE06 single point, with a search for lower states, in our DFT code, 2 runs (80 atoms): 318 to 359 s each on 8 vCPUs (AMD EPYC).", "HSE06 relaxation, with a search for lower states, in our DFT code, 6 runs (80 atoms): 281 to 1,374 s each on 8 vCPUs (AMD EPYC, Intel Xeon).", "HSE06 band edges of the host in our DFT code (10 atoms): 14 s on 16 vCPUs (AMD EPYC).", "HSE06 relaxation of the host's own cell in our DFT code (10 atoms): 31 s on 8 vCPUs (AMD EPYC).", "HSE06 band edges of the host in our DFT code (10 atoms): 104 s on 8 vCPUs (Intel Xeon).", "DD-RSH-CAM single point, with a search for lower states, in our DFT code, 2 runs (80 atoms): 384 to 729 s each on 8 vCPUs (AMD EPYC).", "DD-RSH-CAM relaxation, with a search for lower states, in our DFT code, 6 runs (80 atoms): 386 to 5,327 s each on 8 vCPUs (AMD EPYC, Intel Xeon).", "DD-RSH-CAM band edges of the host in our DFT code (10 atoms): 30 s on 16 vCPUs (AMD EPYC).", "DD-RSH-CAM relaxation of the host's own cell in our DFT code (10 atoms): 57 s on 8 vCPUs (AMD EPYC).", "DD-RSH-CAM band edges of the host in our DFT code (10 atoms): 84 s on 8 vCPUs (Intel Xeon).", "HSE06 single point of a reference in our DFT code, 2 runs (1 to 2 atoms): 20 to 29 s each on 8 vCPUs (AMD EPYC).", "r²SCAN single point, with a search for lower states, in our DFT code, 5 runs (80 atoms): 29 to 175 s each on 8 vCPUs (AMD EPYC, Intel Xeon).", "r²SCAN single point of a reference in our DFT code, 2 runs (1 to 2 atoms): 5 to 8 s each on 8 vCPUs (AMD EPYC).", "G₀W₀ of the host in our DFT code (10 atoms): 11 s on 16 vCPUs (AMD EPYC).", "G₀W₀ of a doped supercell in our DFT code (80 atoms): 38 s on 16 vCPUs (AMD EPYC)."]}